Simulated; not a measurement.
{"formula": "TiVMoPt", "space_group": "F-43m", "property": "plasma frequency and Fermi velocity", "method": {"name": "r²SCAN", "program": "The DFT code and BoltzTraP2 26.3.1", "known_error": "In our tests on 28 metals, its plasma frequencies missed the measured ones by 13% in the median and were mostly too high, most of all in the magnets Fe and FeSn, at 1.7 and 2.6 times the measured."}, "notes": ["BoltzTraP2 interpolated the bands from 752 irreducible k-points. The sums over the Fermi surface are at 300 K, without spin–orbit coupling. The plasma frequency is Drude's, unscreened. All electrons are taken to have one mean free path λ, which isn't calculated. Correlations that make electrons heavier are left out.", "These are the figures of the magnetic order that is given, and can change much with that order.", "The remaining notes are on the crystal's structure and ground state.", "r²SCAN can give a metal moments that are too large, or that the real one lacks, and can choose the wrong order."], "structure": {"cell": {"a": 6.194}, "sites": [["Ti", "4a", 0, 0, 0], ["V", "4b", 0.5, 0.5, 0.5], ["Mo", "4c", 0.25, 0.25, 0.25], ["Pt", "4d", 0.75, 0.75, 0.75]], "relaxed_in": "r²SCAN", "starting_structure": "a calculated one from the Alexandria database"}, "values": {"plasma_frequency_eV": 3.29, "rms_fermi_velocity_1e5_m_per_s": 2.19, "resistivity_times_mean_free_path_1e-16_ohm_m2": 11.8, "spin_polarisation_of_current_percent": 24}, "ground_state": {"method": "r²SCAN", "program": "dft", "energy_above_hull_meV_per_atom": 91, "magnetic_order": "ferromagnetic"}, "notes_on_the_results": {"notes": ["The mean plasma frequency is 2.59 eV for the majority spin and 2.02 eV for the minority spin, which add in squares. In these sums the two spins have 1.15 and 0.13 states per eV and atom, with root-mean-square velocities of 1.82 and 4.25 × 10⁵ m/s. With one relaxation time, the current's spin polarisation is 24%, in favour of the majority spin."]}, "run_times": {"this_property": ["r²SCAN single point with band energies, 3 runs (4 atoms, 16×16×16 k-mesh, spin-polarised): from 34 s (bands at 56 k-points) to 41 s (bands at 286 k-points) on 4 vCPUs (Intel Xeon), summing to 1.9 min.", "r²SCAN single point with band energies, 4 runs (4 atoms, 16×16×16 k-mesh, spin-polarised): from 7 s to 29 s (both of those: bands at 320 k-points) on 16 vCPUs, summing to 75 s.", "BoltzTraP2, band interpolation and Boltzmann transport, 4 runs (4 atoms, 8 bands): from 7 s (56 irreducible k-points) to 19 s (752 irreducible k-points) on 4 vCPUs (AMD EPYC), summing to 41 s.", "Together these used 30 vCPU-minutes."]}}